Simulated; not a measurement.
{"subject": "InAs with Cl on 1.56% of the As sites (2.8×10²⁰ cm⁻³)", "series": ["Dopants on 1.56% of the As sites of InAs (2.8×10²⁰ cm⁻³)", "Cl on As in InAs"], "host": {"name": "InAs", "space_group": "F-43m", "conventional_vectors_ang": {"a": [6.082, 0.0, 0.0], "b": [0.0, 6.082, 0.0], "c": [0.0, 0.0, 6.082]}, "about": "Its lattice was relaxed beforehand in our DFT code, with r²SCAN+rVV10.", "conduction_edge_at": "Γ", "valence_edge_at": "Γ"}, "cell": {"about": "One neutral dopant in a periodic cell with the undoped lattice, so the dopants form an ordered array, all of them substitutional, with no pairs, clusters or compensating defects. It doesn't show whether so much can be dissolved, or how much of it would be active in a real sample. In particular, one neutral dopant can't form a negative DX centre by taking another's electron.", "formula": "In64As63Cl", "nearest_dopants_apart_ang": 17.2, "vectors_ang": [[0.0, 12.165, 12.165], [12.165, 0.0, 12.165], [12.165, 12.165, 0.0]]}, "structure": {"method": "r²SCAN in VASP 6.6.1 (our patched build), on a k-mesh of 3×3×3, through Γ, with our own optimiser. PBEsol first relaxed 6 starts with no symmetry in a cell of 64 atoms: the dopant on its site, with its neighbours moved out or in, with a bond broken in either of two ways, and shaken. r²SCAN then relaxed the lowest few there, each with the symmetry that it nearly had, and the best once more with no symmetry and a bond stretched. That search was repeated in a cell of 32 atoms, where free electrons cost more, and its best form, if new, was tried too. The lowest, and up to five others that might be lower at this concentration, were then relaxed in this cell. A form with less symmetry is taken only if it's lower by about 0.03 eV. In r²SCAN, a dopant whose valence differs from the replaced atom's began with a moment, and unless one is given lost it, or was lower without it. A hybrid's own relaxation, which wasn't run, might trap a carrier that this leaves free. This form came from a start that we added for this case, in this cell. ", "known_error": "The search can miss a lower form for a dopant with two or more spare electrons. ", "site": "As site, beside 4 In", "point_group": "mm2", "keeps_the_site's_symmetry": false, "dopant's_move_ang": 1.11, "bonds_ang": ["In 2.606", "In 2.606", "In 3.172", "In 3.172"], "the_replaced_atom's_bonds_ang": ["In 2.634", "In 2.634", "In 2.634", "In 2.634"], "atoms_near_the_dopant_ang": ["Cl 0.000 0.000 0.000", "In -0.790 1.756 1.756", "In -0.790 -1.756 -1.756", "In 2.796 -1.060 1.060", "In 2.795 1.060 -1.060", "As -2.043 -3.144 0.030", "As -2.044 0.030 -3.144", "As -2.043 -0.031 3.144", "As -2.043 3.144 -0.031", "In -3.496 1.514 -1.514", "In -3.496 -1.514 1.514", "As 1.278 -2.788 2.788", "As 1.278 2.788 -2.788"], "other_forms": [{"energy_over_it_eV": 0.32, "site": "As site, beside 4 In", "point_group": "3m", "keeps_the_site's_symmetry": false, "dopant's_move_ang": 1.17, "bonds_ang": ["In 2.737", "In 2.737", "In 2.737", "In 3.265"]}, {"energy_over_it_eV": 0.4, "site": "As site, beside 4 In", "point_group": "-43m", "keeps_the_site's_symmetry": true, "dopant's_move_ang": 0.0, "bonds_ang": ["In 2.854", "In 2.854", "In 2.854", "In 2.854"]}]}, "lattice_strain": {"method": "r²SCAN in VASP 6.6.1 (our patched build): the doped cell's stress, less the undoped cell's and corrected for the plane waves' cutoff and the forces left on its atoms, over the host's stiffness. This is the strain that would free the cell, to first order, averaged over the dopant's orientations. It includes the free carriers' own effect. The bands below are at the undoped lattice, and the gap's further change is the undoped host's under this strain, in r²SCAN.", "known_error": "Against measured lattices, for 17 dopants in Si, Ge, diamond, GaAs, GaSb and two oxides, the median error in the strain over the dopants' density was 0.25 Å³, or 9%, with every sign right, which passed our check. In those oxides, Nb's in SrTiO₃ was 1% too large, and Sn's in In₂O₃ 37% too small. It has no layered host.", "mean_linear_strain_percent": -0.01, "linear_strain_over_the_dopants'_density_ang3": -0.35, "gap's_further_change_eV": 0.002}, "bands": {"method": "Each method is a self-consistent run in VASP 6.6.1 (our patched build) on the structure above, with a Gaussian smearing of 0.08 eV and no spin–orbit coupling. Our own script unfolds its orbitals by projecting them on the host's Bloch states. A doped cell's band edge is where most of the weight of the host's edge state has gone, so the dopant's own states may lie in the gap beyond it. Where the dopant splits degenerate states, an edge or valley is the mean of those that fold onto one k-point of the cell. Changes are from the same cell with no dopant, and an edge's own shift is against the mean potential at the cores of the host's atoms beyond the dopant's neighbours. A share on an atom is that of the weight within all the atoms' spheres. Carriers count as free where over half of their orbital (or 35%, if that gives a whole number of them) lies on the host's few states nearest the edge, or nearly all on its nearest dozen, and the edge itself holds some. Two filled orbitals that share one such state evenly count as one. The plane waves reach 330 eV, with the PAW files As_GW, Cl_GW and In_d_GW. Levels are from the doped cell's valence edge, and their ranges are over the k-points that were run. The dopant's own are the states with over a quarter of their weight on it, within the energies that were looked at.", "known_error": "Which of a dopant's carriers are bound, and its own levels, weren't checked against measurements, and one dopant in a cell can't be a mixture of charge states. Mo on 6.25% of In₂O₃'s In sites has no free electrons here in HSE06, though measured Mo-doped films have 2 to 5×10²⁰ cm⁻³. In our tests on F in ZnO and Al in Si, a cutoff of 620 eV with finer grids moved the meta-GGAs' change of gap, Fermi level and mass by at most 1%. For Al in 54 atoms of Si, a finer k-mesh moved HSE06's by 3%, 1% and under 1%. The array's shape matters. For 147 dopants in two shapes of cell, scaled to one concentration, r²SCAN's change of gap differed by a median of 0.012 eV (28% of it), and for one in ten by over 0.04 eV, or more than its own size. ", "r²SCAN, a meta-GGA": {"k_mesh": "3×3×3, through Γ", "spin": "It was run without spin.", "outcome": "It gives no free carriers.", "gap_change_eV": 0.218, "conduction_edge": {"shift_eV": 0.192, "weight_kept_percent": 66, "on_the_dopant_percent": 1.1, "split_between": [{"shift_eV": -0.493, "weight_percent": 17}, {"shift_eV": -0.12, "weight_percent": 9}, {"shift_eV": 0.192, "weight_percent": 66}]}, "valence_edge": {"shift_eV": -0.025, "weight_kept_percent": 91, "on_the_dopant_percent": 0.3, "split_between": [{"shift_eV": -0.041, "weight_percent": 62}, {"shift_eV": 0.008, "weight_percent": 29}]}, "gap_between_the_cell's_filled_and_empty_bands_at_the_k_points_run_eV": 0.312, "conduction_band_at_the_level_that_one_electron_for_each_dopant_would_reach": {"slope_over_the_undoped_band's": 0.89, "at_each_pair_of_k_points": [0.81, 0.97, 0.79, 0.95], "with_only_the_seven_nearest_put_down_to_the_array": 0.89, "with_the_array's_own_slowing": 0.87, "weight_kept_percent": 87, "on_the_dopant_percent": 0.4, "on_the_replaced_atom_when_undoped_percent": 0.6}}, "TASK, a meta-GGA made for band gaps": {"k_mesh": "3×3×3, through Γ", "spin": "It was run without spin.", "outcome": "It gives no free carriers.", "gap_change_eV": 0.142, "conduction_edge": {"shift_eV": 0.128, "weight_kept_percent": 84, "on_the_dopant_percent": 0.5, "split_between": [{"shift_eV": -0.945, "weight_percent": 8}, {"shift_eV": 0.128, "weight_percent": 84}]}, "valence_edge": {"shift_eV": -0.014, "weight_kept_percent": 91, "on_the_dopant_percent": 0.5, "split_between": [{"shift_eV": -0.041, "weight_percent": 62}, {"shift_eV": 0.048, "weight_percent": 28}]}, "gap_between_the_cell's_filled_and_empty_bands_at_the_k_points_run_eV": 0.733, "conduction_band_at_the_level_that_one_electron_for_each_dopant_would_reach": {"slope_over_the_undoped_band's": 0.88, "at_each_pair_of_k_points": [0.5, 0.88, 0.96], "with_only_the_seven_nearest_put_down_to_the_array": 0.87, "with_the_array's_own_slowing": 0.86, "weight_kept_percent": 84, "on_the_dopant_percent": 0.4, "on_the_replaced_atom_when_undoped_percent": 0.7}, "notes": ["The cell's own gap is narrower than that between these edges, since other states lie between them."]}, "LAK, a meta-GGA made for gaps and bonding": {"k_mesh": "3×3×3, through Γ", "spin": "It was run without spin.", "outcome": "It gives no free carriers.", "gap_change_eV": 0.134, "conduction_edge": {"shift_eV": 0.122, "weight_kept_percent": 82, "on_the_dopant_percent": 0.5, "split_between": [{"shift_eV": -0.85, "weight_percent": 9}, {"shift_eV": 0.122, "weight_percent": 81}]}, "valence_edge": {"shift_eV": -0.012, "weight_kept_percent": 90, "on_the_dopant_percent": 0.5, "split_between": [{"shift_eV": -0.038, "weight_percent": 62}, {"shift_eV": 0.046, "weight_percent": 28}]}, "gap_between_the_cell's_filled_and_empty_bands_at_the_k_points_run_eV": 0.636, "conduction_band_at_the_level_that_one_electron_for_each_dopant_would_reach": {"slope_over_the_undoped_band's": 0.92, "at_each_pair_of_k_points": [0.65, 0.97, 0.94], "with_only_the_seven_nearest_put_down_to_the_array": 0.91, "with_the_array's_own_slowing": 0.91, "weight_kept_percent": 89, "on_the_dopant_percent": 0.4, "on_the_replaced_atom_when_undoped_percent": 0.6}, "impurity_bands_in_the_gap": [{"mean_eV": 0.06, "range_eV": [-0.03, 0.09], "filled_percent": 100, "on_the_dopant_percent": 6, "on_its_neighbours_percent": 28, "can_hold_electrons": 2}], "energies_looked_at_eV": [-1.1, 3.2], "notes": ["The cell's own gap is narrower than that between these edges, since other states lie between them."]}, "no_result": {"HSE06": "It wasn't run in this cell."}}, "run_times": ["PBEsol relaxation of a doped cell in VASP, 12 runs (32 to 64 atoms): 101 to 446 s each on 8 vCPUs (AMD EPYC, Intel Xeon).", "r²SCAN relaxation of a doped cell in VASP, 7 runs (64 to 128 atoms): 602 to 8,725 s each on 32 vCPUs (AMD EPYC, Intel Xeon).", "r²SCAN relaxation of a doped cell in VASP, 6 runs (32 atoms): 314 to 2,010 s each on 16 vCPUs (AMD EPYC, Intel Xeon).", "r²SCAN bands of the doped cell in VASP (128 atoms): 6,990 s on 32 vCPUs (AMD EPYC).", "r²SCAN bands of the undoped cell in VASP (128 atoms): 3,696 s on 32 vCPUs (AMD EPYC).", "TASK bands of the doped cell in VASP (128 atoms): 5,561 s on 32 vCPUs (AMD EPYC).", "TASK bands of the undoped cell in VASP (128 atoms): 4,519 s on 32 vCPUs (AMD EPYC).", "LAK bands of the doped cell in VASP (128 atoms): 6,620 s on 32 vCPUs (AMD EPYC).", "LAK bands of the undoped cell in VASP (128 atoms): 5,405 s on 32 vCPUs (AMD EPYC).", "r²SCAN stress of the doped cell in VASP (128 atoms): 5,814 s on 32 vCPUs (AMD EPYC).", "r²SCAN stress of the undoped cell in VASP (128 atoms): 3,291 s on 32 vCPUs (AMD EPYC)."]}